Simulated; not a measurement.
{"formula": "CaIr(BO3)2", "space_group": "R-3", "property": "electric field gradients and quadrupole couplings", "method": {"name": "r²SCAN", "program": "dft", "known_error": "These runs use the DFT code's usual PAW data, as the ground state did."}, "notes": ["The gradients are for atoms at rest. Vzz is the tensor's principal value of largest size. A coupling is the size of eQVzz/h, for the isotope's tabulated quadrupole moment Q (Stone, IAEA, INDC(NDS)-0833, 2021).", "Spin–orbit coupling is left out, which can move the gradients at and beside Ir. In our tests it moved some heavy elements' by next to nothing, and Bi's in Bi₂Se₃ by over half.", "The gradients are those of the magnetic state, whose order, uneven filling of the orbitals or slight distortion can give a site a gradient or an asymmetry that the structure's symmetry forbids. Where it makes a site's atoms differ, the largest is given. An NQR line leaves out the hyperfine field of that order, which would split it.", "The gradient at Ir depends on how its open d shell is filled, which spin–orbit coupling, left out here, can change. In our tests on four salts of Fe with nearly degenerate d orbitals, the splittings were mostly 1.6 to 3 times too large.", "The remaining notes are on the crystal's structure and ground state.", "The magnetic orders were compared without spin–orbit coupling, which is strong on Ir, and can change which is lowest.", "r²SCAN can choose the wrong magnetic order, or give one to a crystal that really has none."], "caution": "Some of these results are doubtful; see the notes after them.", "values": {"sites": {"Ca": {"Vzz_1e21_V_per_m2": -2.9, "asymmetry": 0.02, "isotope": "43Ca", "quadrupole_coupling_size_MHz": 2.86, "highest_NQR_line_MHz": 0.613}, "Ir": {"Vzz_1e21_V_per_m2": 39.8, "asymmetry": 0.13, "Vzz_axis": "along c", "isotope": "191Ir", "quadrupole_coupling_size_MHz": 785, "highest_NQR_line_MHz": 394}, "B": {"Vzz_1e21_V_per_m2": 2.84, "asymmetry": 0.01, "isotope": "11B", "quadrupole_coupling_size_MHz": 2.79, "highest_NQR_line_MHz": 1.39}, "O": {"Vzz_1e21_V_per_m2": 8.91, "asymmetry": 0.81, "isotope": "17O", "quadrupole_coupling_size_MHz": 5.52, "highest_NQR_line_MHz": 1.51}}}, "structure": {"cell": {"a": 4.81, "c": 15.864}, "sites": [["Ca", "3a", 0, 0, 0], ["Ir", "3b", 0, 0, 0.5], ["B", "6c", 0, 0, 0.2363], ["O", "18f", 0.0273, 0.2987, 0.2397]], "relaxed_in": "r²SCAN", "starting_structure": "a calculated one from the Open Quantum Materials Database"}, "ground_state": {"method": "r²SCAN", "program": "dft", "energy_above_hull_meV_per_atom": 91, "magnetic_order": "antiferromagnetic"}, "notes_on_the_results": {"notes": ["By Löwdin's projections in the DFT code, Ir's d orbitals hold 6.95 electrons, and dxy + dx²−y² − (dxz + dyz)/2 − dz² is +0.54, with z along the axis of Vzz. These counts move charge from anions to cations, so they compare only between sites with like neighbours, and to about 0.03 electron. A positive imbalance makes Vzz more positive, but uneven p orbitals, which aren't counted, often outweigh it.", "The gradient at Ir is less sure than the known error says.", "Where the asymmetry is near 1, Vzz's sign and axis say little.", "The remaining notes are on the crystal's structure and ground state.", "Without a U, the gap in r²SCAN of a compound with moments on an open d shell can be several times too narrow.", "We don't give the band gap with spin–orbit coupling, which is in doubt."]}, "run_times": {"this_property": ["r²SCAN single point with electric field gradients (20 atoms, 400 k-points, spin-polarised): 95 s on 16 vCPUs (Intel Xeon).", "r²SCAN single point (20 atoms, 400 k-points, spin-polarised): 64 s on 16 vCPUs (AMD EPYC).", "Together these used 42 vCPU-minutes."]}}